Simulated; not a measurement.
{"formula": "SrAs3", "space_group": "C2/m", "property": "plasma frequency and Fermi velocity", "method": {"name": "r²SCAN+rVV10", "program": "The DFT code and BoltzTraP2 26.3.1", "known_error": "In our tests on 28 metals, its plasma frequencies missed the measured ones by 13% in the median and were mostly too high, most of all in the magnets Fe and FeSn, at 1.7 and 2.6 times the measured."}, "notes": ["BoltzTraP2 interpolated the bands from 2162 irreducible k-points. The sums over the Fermi surface are at 300 K, without spin–orbit coupling. The plasma frequency is Drude's, unscreened. All electrons are taken to have one mean free path λ, which isn't calculated. Correlations that make electrons heavier are left out."], "caution": "Some of these results are doubtful; see the notes after them.", "structure": {"cell": {"a": 9.608, "b": 7.676, "c": 5.879, "beta": 112.75}, "sites": [["Sr", "4i", 0.1633, 0, 0.3347], ["As", "4i", 0.4962, 0, 0.7873], ["As", "8j", 0.1387, 0.2325, 0.8058]], "relaxed_in": "r²SCAN+rVV10", "starting_structure": "a calculated one from the Materials Project"}, "values": {"plasma_frequency_eV": 0.97, "rms_fermi_velocity_1e5_m_per_s": 3.81, "resistivity_times_mean_free_path_1e-16_ohm_m2": 210, "lowest_plasma_frequency_eV": 0.54, "highest_plasma_frequency_eV": 1.33, "resistivity_times_mean_free_path_along_best_axis_1e-16_ohm_m2": 116, "resistivity_times_mean_free_path_along_worst_axis_1e-16_ohm_m2": 670}, "ground_state": {"method": "r²SCAN+rVV10", "program": "dft", "energy_above_hull_meV_per_atom": 0, "magnetic_order": "none"}, "notes_on_the_results": {"notes": ["The plasma frequency is 1.33 eV along b, 0.87 at 4° from the normal to the bc plane and 0.54 at 4° from c, with a root mean square of 0.97.", "The resistivity times λ is 116 × 10⁻¹⁶ Ω m² along b, 242 at 3° from the normal to the bc plane and 670 at 3° from c, with a harmonic mean of 210.", "In this method it has few carriers, whose number rests on a slight overlap of the bands, so these figures are only rough."]}, "run_times": {"this_property": ["r²SCAN+rVV10 single point with band energies, 7 runs (8 atoms, 245 k-points): from 13 s (bands at 114 k-points) to 47 s (bands at 2,162 k-points) on 16 vCPUs, summing to 3.1 min.", "BoltzTraP2, band interpolation and Boltzmann transport, 4 runs (8 atoms, 3 bands): from 3 s (114 irreducible k-points) to 22 s (2,162 irreducible k-points) on 4 vCPUs (AMD EPYC), summing to 33 s.", "Together these used 53 vCPU-minutes."]}}